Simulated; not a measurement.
{"formula": "ZnCo3Fe8O16", "space_group": "P-4m2", "property": "refractive index and optical absorption", "method": {"name": "r²SCAN+U by independent particles, moved to HSE06's gap, without excitons, local fields, phonons or spin–orbit coupling", "program": "dft", "known_error": "We have no test on magnets, and in our tests on 54 other crystals with direct gaps over 1.2 eV, it missed the refractive index measured below the gap by 3% on average."}, "notes": ["In a magnet one shift for all transitions is crude, and those within an ion's own shell, which colour many such crystals, are missing.", "The onsets share the error of HSE06's gap. In our tests on 44 magnetic insulators of 3d metals, HSE06 missed the measured gap, mostly an edge of absorption, by 0.7 eV on average, and was usually too wide.", "The remaining notes are on the crystal's structure and ground state.", "In our tests on oxides, the gap in r²SCAN with a U missed measured ones by 0.5 eV on average, and was about as often too wide as too narrow.", "r²SCAN+U can choose the wrong magnetic order, or give one to a crystal that really has none."], "caution": "Some of these results are doubtful; see the notes after them.", "values": {"refractive_index_at_long_wavelengths": 2.21, "electronic_permittivity": 4.87, "refractive_index_at_589_nm": 2.33, "birefringence_at_long_wavelengths": 0.0, "birefringence_at_589_nm": 0.0, "abbe_number": null, "onset_of_direct_absorption_at_1_per_μm_eV": 2.87, "onset_above_band_gap_eV": 1.13, "onset_of_direct_absorption_at_10_per_μm_eV": 3.35, "direct_absorption_at_589_nm_per_μm": 0, "efficiency_of_an_ideal_solar_cell_0.5_μm_thick_by_direct_absorption_percent": 4.8}, "structure": {"cell": {"a": 5.977, "c": 8.452}, "sites": [["Zn", "1a", 0, 0, 0], ["Co", "1c", 0.5, 0.5, 0.5], ["Co", "2g", 0, 0.5, 0.2498], ["Fe", "4j", 0.2498, 0, 0.375], ["Fe", "4k", 0.2502, 0.5, 0.8752], ["O", "4j", 0.2306, 0, 0.6152], ["O", "4j", 0.2695, 0, 0.1346], ["O", "4k", 0.2305, 0.5, 0.6348], ["O", "4k", 0.2697, 0.5, 0.1153]], "relaxed_in": "r²SCAN+U (U = 2.3 eV on Co and 2.5 eV on Fe)", "starting_structure": "a calculated one from the Materials Project"}, "ground_state": {"method": "r²SCAN+U", "program": "dft", "energy_above_hull_meV_per_atom": 8, "magnetic_order": "ferrimagnetic"}, "notes_on_the_results": {"notes": ["Every transition is moved up by 0.67 eV, which makes the least direct gap 2.52 eV, as in HSE06. The band gap in HSE06 is 1.74 eV, and without phonons nothing is absorbed between the two. The calculated cell is nearly 2 copies of a smaller one, whose bands it folds together, so the least direct gap here may be an indirect gap of that smaller cell.", "The transition across r²SCAN+U's least direct gap, at Γ in this cell's folded zone, is weak: its Kane energy 2|p|²/m is 0.12 eV, as a mean over polarisations. Several states lie at each end, and the Kane energy is summed over those at one end. The first transition at that point whose mean Kane energy is 1 eV or more lies 0.75 eV higher.", "Direct absorption that is under 1 per μm, but can still matter in a thick piece, begins at the least direct gap of 2.52 eV.", "Up to 10 eV, the mean ε₂, smoothed by 0.1 eV, has peaks of 6.4 at 5.2 eV and 5.8 at 6.0 eV.", "The index rises by 0.1308 from 656 to 486 nm, for an Abbe number of 10.2, which doesn't count, since the crystal absorbs at or near those wavelengths.", "Sunlight (AM1.5G) offers 21.5 mA/cm² above the band gap of 1.74 eV, of which a film 500 nm thick on a mirror, with no reflection at its front, absorbs 3.7 by direct transitions. With only the radiative loss of a perfect absorber with that gap, a film's efficiency would be 4.8%."]}, "run_times": {"this_property": ["HSE06 single point with band energies (28 atoms, 32 k-points, bands at 2 k-points, spin-polarised): 2.4 min on 16 vCPUs (AMD EPYC).", "r²SCAN+U single point with independent-particle optics (28 atoms, 150 k-points, 75-point k-mesh for the optics, 286 bands, k·p interpolation between the k-points, spin-polarised): 1.8 min on 16 vCPUs (AMD EPYC).", "r²SCAN+U single point with independent-particle optics (28 atoms, 150 k-points, 1 k-point for the optics, 93 empty bands, spin-polarised): 1.8 min on 16 vCPUs (AMD EPYC).", "Together these used 94 vCPU-minutes."]}}